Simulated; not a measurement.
{"formula": "CeGdCu2O2Te2", "space_group": "P4mm", "property": "relaxed structure and formation energy", "method": {"name": "r²SCAN", "program": "dft", "known_error": "On compounds other than oxides and halides in our tests, it missed measured formation enthalpies by 0.06 eV per atom and volumes by 1.6% on average."}, "notes": ["A learned potential took the relaxation's first steps, and DFT finished it. No distortion of lower symmetry was looked for, except any that an order of spins or orbitals brings, so the crystal may be unstable against one.", "The values with spin–orbit coupling rest on a further run, with no atom moved and the spins started along c. All the others leave it out.", "The hull is built from a list of measured and predicted phases of these elements, in the same method. Most of those were relaxed by a learned potential and then loosely by DFT, which in a few left the potential's cell as it was.", "In our tests the cohesive energies of 22 transition metals missed by 0.4 eV per atom on average, and a compound carries its elements' errors in proportion.", "A label such as Te1 counts that element's sites, in the structure's order.", "Our list of phases has no other structure of this formula, so none was compared.", "r²SCAN leaves the 4f electron of trivalent Ce at the Fermi level, which can make an insulator a metal. A partly filled 4f shell has several states in r²SCAN, and a calculation can end in one that is up to 0.1 eV per atom above the lowest.", "Its gap is called direct or indirect in the zone of the magnetic cell, which is twice as large as the crystal's primitive cell and folds its bands.", "Beside the open 4f shell of trivalent Ce, Eu or Yb, the gap in r²SCAN usually opens at the 4f levels, and was 4 to 8 times too narrow in our tests on five oxides.", "r²SCAN can choose the wrong magnetic order, or give one to a crystal that really has none.", "The moment on Ce is the spin alone, without the orbital moment, which opposes the spin and is usually larger."], "values": {"formation_energy_eV_per_atom": -2.0, "energy_above_hull_meV_per_atom": 29, "cohesive_energy_eV_per_atom": 5.25, "band_gap_eV": 0.67, "gap_is_direct": true, "least_direct_gap_eV": 0.67, "density_g_per_cm3": 7.58, "volume_Å3_per_atom": 19.49, "magnetic_order": "antiferromagnetic", "kind_of_order_is_decided_in_this_method": true, "net_moment_μB_per_formula_unit": 0.0, "formation_energy_with_spin_orbit_eV_per_atom": -1.993, "band_gap_with_spin_orbit_eV": 0.64, "dimensions_of_bonding": 3, "is_polar": true, "nearest_neighbours_Å": {"Gd–O": 2.31, "Ce–O": 2.37, "Cu–Te": 2.64}, "neighbours": {"Ce": "4 O at 2.37 Å and 4 Te at 3.44 Å [CeO₄Te₄ square antiprism; 1 more Te at 4.14 Å]", "Gd": "4 O at 2.31 Å and 4 Te at 3.43 Å [GdO₄Te₄ square antiprism; 1 more Te at 4.15 Å]", "Cu": "4 Te (2 at 2.64 and 2 at 2.65 Å) and 4 Cu at 2.88 Å [CuTe₄ tetrahedron, angles 101 to 114°]", "O": "2 Gd at 2.31 Å and 2 Ce at 2.37 Å", "Te1": "4 Cu at 2.65 Å and 4 Gd at 3.43 Å", "Te2": "4 Cu at 2.64 Å and 4 Ce at 3.44 Å"}, "shortest_distances_of_other_pairs_Å": {"Ce–Gd": 3.67}, "lowest_mixture_of_other_formulas": [{"formula": "Cu7Te4", "space_group": "P-3m1", "share_of_atoms": 0.344, "formation_energy_eV_per_atom": -0.081, "structure_is_from": "OQMD"}, {"formula": "Ce2O2Te", "space_group": "I4/mmm", "share_of_atoms": 0.312, "formation_energy_eV_per_atom": -3.214, "structure_is_from": "the Materials Project"}, {"formula": "Gd2O2Te", "space_group": "I4/mmm", "share_of_atoms": 0.312, "formation_energy_eV_per_atom": -3.189, "structure_is_from": "the Materials Project"}, {"formula": "Cu", "share_of_atoms": 0.031}], "energy_above_that_mixture_meV_per_atom": 29}, "structure": {"cell": {"a": 4.078, "c": 9.375}, "sites": [["Ce", "1a", 0, 0, 0], ["Gd", "1b", 0.5, 0.5, 0.2427], ["Cu", "2c", 0.5, 0, 0.6217], ["O", "2c", 0.5, 0, 0.1279], ["Te", "1a", 0, 0, 0.4414], ["Te", "1b", 0.5, 0.5, 0.8006]], "relaxed_in": "r²SCAN", "before_relaxation": {"source": "a calculated one from the Open Quantum Materials Database", "space_group": "P4mm", "cell": {"a": 4.088, "c": 9.399}, "sites": [["Ce", "1a", 0, 0, 0], ["Gd", "1b", 0.5, 0.5, 0.2448], ["Cu", "2c", 0.5, 0, 0.6235], ["O", "2c", 0.5, 0, 0.1332], ["Te", "1a", 0, 0, 0.4448], ["Te", "1b", 0.5, 0.5, 0.8046]]}}, "notes_on_the_results": {"notes": ["Through its 4 O and 4 Te, Ce shares faces with 4 Ce, edges with 4 Gd and 4 Cu, and corners with 4 Ce and 8 Cu. Through its 4 O and 4 Te, Gd shares faces with 4 Gd, edges with 4 Ce and 4 Cu, and corners with 4 Gd and 8 Cu. Through its 4 Te, Cu shares edges with 2 Ce, 2 Gd and 4 Cu, and corners with 4 Ce, 4 Gd and 4 Cu (Cu–Te–Cu 101°).", "The formation energy is relative to fcc Ce, ferromagnetic hcp Gd, fcc Cu, O₂ molecules and trigonal Te.", "In its magnetic order, a distortion shifts atoms by up to 0.02 Å, which is averaged out in the structure that is given. Before that averaging, Ce has 4 O (1 at 2.34, 2 at 2.37 and 1 at 2.38 Å)."]}, "run_times": {"relaxation_and_ground_state": ["The learned potential PET-OMat, first guess at the structure, which DFT may not use (8 atoms): 6 s on 4 vCPUs (AMD EPYC).", "r²SCAN single point, 9 runs (spin-polarised): from 35 s (8 atoms, 72 k-points, light settings) to 3.4 min (32 atoms, 3×3×3 k-mesh, light settings) on 4 vCPUs (Intel Xeon), summing to 12 min.", "r²SCAN single point, 2 runs (16 atoms, spin-polarised): 27 s (54 k-points, light settings) and 9.2 min (126 k-points) on 16 vCPUs (Intel Xeon).", "r²SCAN relaxation, 2 runs (spin-polarised): 4.3 min (8 atoms, 256 k-points, 8 steps) and 10 min (16 atoms, 72 k-points, 10 steps) on 16 vCPUs.", "r²SCAN single point with band energies, 3 runs (16 atoms, spin-polarised): from 4.2 min (48 k-points, bands at 13 k-points) to 14 min (126 k-points, bands at 49 k-points) on 16 vCPUs, summing to 29 min.", "r²SCAN+SOC single point with band energies (16 atoms, 48 k-points, bands at 13 k-points): 22 min on 16 vCPUs (Intel Xeon).", "Together these used 21 vCPU-hours."]}}